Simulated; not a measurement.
{"formula": "C10H6N4O4", "space_group": "P2_1/c", "property": "electric field gradients and quadrupole couplings", "method": {"name": "r²SCAN+rVV10", "program": "dft", "known_error": "In our tests on 74 crystals, 83 quadrupole couplings of various elements lay typically 10% from the measured ones, and within 25% four times in five, though small ones can be far off."}, "notes": ["The gradients are for atoms at rest. Vzz is the tensor's principal value of largest size. A coupling is the size of eQVzz/h, for the isotope's tabulated quadrupole moment Q (Stone, IAEA, INDC(NDS)-0833, 2021). A site's number counts its element's sites in the structure's order.", "Our tests had no ²H, and no ¹⁴N in a molecule. Where water or a CH₃, NH₃ or NH₄ group turns, a measured coupling is an average, and can be far smaller.", "The remaining notes are on the crystal's structure and ground state.", "In a crystal of molecules, the gap in r²SCAN+rVV10 was typically 35 to 45% narrower than by G₀W₀ in our tests."], "structure": {"cell": {"a": 5.77, "b": 5.424, "c": 15.588, "beta": 94.82}, "sites": [["C", "4e", 0.0153, 0.2192, 0.4301], ["C", "4e", 0.0718, 0.5685, 0.5335], ["C", "4e", 0.1279, 0.6029, 0.1327], ["C", "4e", 0.3494, 0.6884, 0.1574], ["C", "4e", 0.4175, 0.5978, 0.6172], ["H", "4e", 0.1882, 0.1529, 0.4495], ["H", "4e", 0.4623, 0.5961, 0.206], ["H", "4e", 0.4127, 0.4816, 0.3651], ["O", "4e", 0.1581, 0.6844, 0.848], ["O", "4e", 0.167, 0.216, 0.731], ["N", "4e", 0.0392, 0.1152, 0.675], ["N", "4e", 0.2826, 0.0227, 0.0576]], "relaxed_in": "r²SCAN+rVV10", "starting_structure": "a measured one from the Crystallography Open Database"}, "values": {"sites": {"C1": {"Vzz_1e21_V_per_m2": 3.26, "asymmetry": 0.25}, "C2": {"Vzz_1e21_V_per_m2": 2.57, "asymmetry": 0.37}, "C3": {"Vzz_1e21_V_per_m2": -3.51, "asymmetry": 0.33}, "C4": {"Vzz_1e21_V_per_m2": 3.28, "asymmetry": 0.25}, "C5": {"Vzz_1e21_V_per_m2": 3.27, "asymmetry": 0.65}, "H1": {"Vzz_1e21_V_per_m2": 2.86, "asymmetry": 0.01, "isotope": "2H", "quadrupole_coupling_size_MHz": 0.198, "highest_NQR_line_MHz": 0.149}, "H2": {"Vzz_1e21_V_per_m2": 2.89, "asymmetry": 0.04, "isotope": "2H", "quadrupole_coupling_size_MHz": 0.199, "highest_NQR_line_MHz": 0.152}, "H3": {"Vzz_1e21_V_per_m2": 2.74, "asymmetry": 0.06, "isotope": "2H", "quadrupole_coupling_size_MHz": 0.189, "highest_NQR_line_MHz": 0.145}, "O1": {"Vzz_1e21_V_per_m2": -22.4, "asymmetry": 0.62, "isotope": "17O", "quadrupole_coupling_size_MHz": 13.9, "highest_NQR_line_MHz": 3.91}, "O2": {"Vzz_1e21_V_per_m2": -22.3, "asymmetry": 0.63, "isotope": "17O", "quadrupole_coupling_size_MHz": 13.8, "highest_NQR_line_MHz": 3.88}, "N1": {"Vzz_1e21_V_per_m2": -2.48, "asymmetry": 0.03, "Vzz_axis": "at 62° to its shortest bond (to O)", "isotope": "14N", "quadrupole_coupling_size_MHz": 1.23, "highest_NQR_line_MHz": 0.928}, "N2": {"Vzz_1e21_V_per_m2": -10.4, "asymmetry": 0.35, "Vzz_axis": "at 58° to its shortest bond (to C)", "isotope": "14N", "quadrupole_coupling_size_MHz": 5.12, "highest_NQR_line_MHz": 4.29}}}, "ground_state": {"method": "r²SCAN+rVV10", "program": "dft", "energy_above_hull_meV_per_atom": 499, "magnetic_order": "none"}, "notes_on_the_results": {"notes": ["By Löwdin's projections, N1's p orbital along the axis of Vzz holds 1.13 electrons, and the two across it 1.05 each on average; N2's p orbital along the axis of Vzz holds 1.63 electrons, and the two across it 1.13 each on average. These counts move charge from anions to cations, so they compare only between sites with like neighbours, and to about 0.03 electron. In our tests such counts followed large changes of a gradient, but not always those of about 10%.", "The remaining notes are on the crystal's structure and ground state.", "Its volume ends 8% smaller than in the measured structure from which it began. The calculation leaves out thermal and zero-point expansion."]}, "run_times": {"this_property": ["r²SCAN+rVV10 single point with electric field gradients (48 atoms, 80 k-points): 24 s on 16 vCPUs (Intel Xeon).", "r²SCAN+rVV10 single point (48 atoms, 80 k-points): 13 s on 16 vCPUs (AMD EPYC).", "Together these used 9.9 vCPU-minutes."]}}